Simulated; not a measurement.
{"series": "Co on B's site in cubic BN, at each charge, as a scatterer of heat", "what_changes": "the charge", "about": "These values are gathered from the members' own records, and the series may have further members that aren't given here. A pair of members is compared in the methods that have both. The methods disagree on it if two put it in opposite orders, each by more than any stated margin, and it's otherwise too close to tell if one is within that margin. Signs are counted likewise. A percentage is null where the mean size is within the margin. Agreement between methods doesn't show that they're right.", "quantities": [{"quantity": "the thermal resistivity that 1e20 defects per cm³ add at 300 K, in m K/kW", "methods_and_checks": ["Each value is from VASP's force constants in that method, our T-matrix for one defect, and phono3py's Boltzmann equation, with our own sum over the three lowest branches. HSE06 and PBEsol take part of their force constants from r²SCAN, so the three aren't independent. Scattering by free carriers is left out, and for dopants that give them the measured added resistivity is typically four times r²SCAN's. For other impurities r²SCAN's is typically off by a factor of 1.6, either way. Both missed our pass mark of 1.5. Defects nearly always lower the conductivity, so the tally of signs says little here."], "members": [{"member": "a charge of 0", "note": "It's rough in every method, for a reason that its own record gives.", "r²SCAN": 2.47, "HSE06": 2.7, "PBEsol": 2.15}, {"member": "a charge of −1", "r²SCAN": 1.77, "HSE06": 1.68, "PBEsol": 1.71}], "agreement": {"all methods": {"on_each_member's_sign": {"agree": 2, "disagree": 0}, "on_each_pair's_order": {"agree": 1, "disagree": 0}}, "HSE06 against r²SCAN": {"on_each_member's_sign": {"agree": 2, "disagree": 0}, "on_each_pair's_order": {"agree": 1, "disagree": 0}, "mean_difference": 0.07, "mean_absolute_difference_as_percent_of_the_mean_size": 7.5, "mean_absolute_difference_in_changes_between_members_as_percent_of_their_mean_size": 45.7}, "PBEsol against r²SCAN": {"on_each_member's_sign": {"agree": 2, "disagree": 0}, "on_each_pair's_order": {"agree": 1, "disagree": 0}, "mean_difference": -0.19, "mean_absolute_difference_as_percent_of_the_mean_size": 9.0, "mean_absolute_difference_in_changes_between_members_as_percent_of_their_mean_size": 37.1}}}, {"quantity": "the fall in the conductivity, as a mean over directions, at 300 K with 1e20 defects per cm³, in per cent", "methods_and_checks": ["Each value is from VASP's force constants in that method, our T-matrix for one defect, and phono3py's Boltzmann equation, with our own sum over the three lowest branches. HSE06 and PBEsol take part of their force constants from r²SCAN, so the three aren't independent. Scattering by free carriers is left out, and for dopants that give them the measured added resistivity is typically four times r²SCAN's. For other impurities r²SCAN's is typically off by a factor of 1.6, either way. Both missed our pass mark of 1.5. Defects nearly always lower the conductivity, so the tally of signs says little here."], "members": [{"member": "a charge of 0", "note": "It's rough in every method, for a reason that its own record gives.", "r²SCAN": 66.1, "HSE06": 70.4, "PBEsol": 64.5}, {"member": "a charge of −1", "r²SCAN": 58.3, "HSE06": 59.7, "PBEsol": 59.1}], "agreement": {"margin": 1.0, "all methods": {"on_each_member's_sign": {"agree": 2, "disagree": 0}, "on_each_pair's_order": {"agree": 1, "disagree": 0}}, "HSE06 against r²SCAN": {"on_each_member's_sign": {"agree": 2, "disagree": 0}, "on_each_pair's_order": {"agree": 1, "disagree": 0}, "mean_difference": 2.85, "mean_absolute_difference_as_percent_of_the_mean_size": 4.6, "mean_absolute_difference_in_changes_between_members_as_percent_of_their_mean_size": 37.2}, "PBEsol against r²SCAN": {"on_each_member's_sign": {"agree": 2, "disagree": 0}, "on_each_pair's_order": {"agree": 1, "disagree": 0}, "mean_difference": -0.4, "mean_absolute_difference_as_percent_of_the_mean_size": 1.9, "mean_absolute_difference_in_changes_between_members_as_percent_of_their_mean_size": 30.8}}}, {"quantity": "the guest's mean stiffness against being moved alone, as a change in per cent from that of the atom that it replaces", "methods_and_checks": ["Each value is from VASP's force constants in that method, our T-matrix for one defect, and phono3py's Boltzmann equation, with our own sum over the three lowest branches. HSE06 and PBEsol take part of their force constants from r²SCAN, so the three aren't independent. Scattering by free carriers is left out, and for dopants that give them the measured added resistivity is typically four times r²SCAN's. For other impurities r²SCAN's is typically off by a factor of 1.6, either way. Both missed our pass mark of 1.5."], "members": [{"member": "a charge of 0", "note": "It's rough in every method, for a reason that its own record gives.", "r²SCAN": 3.0, "HSE06": 4.0, "PBEsol": -2.0}, {"member": "a charge of −1", "r²SCAN": -6.0, "HSE06": -7.0, "PBEsol": -11.0}], "agreement": {"margin": 2.0, "all methods": {"on_each_member's_sign": {"agree": 1, "disagree": 0, "too_close_to_tell": 1}, "on_each_pair's_order": {"agree": 1, "disagree": 0}}, "HSE06 against r²SCAN": {"on_each_member's_sign": {"agree": 2, "disagree": 0}, "on_each_pair's_order": {"agree": 1, "disagree": 0}, "mean_difference": 0.0, "mean_absolute_difference_as_percent_of_the_mean_size": 22.2, "mean_absolute_difference_in_changes_between_members_as_percent_of_their_mean_size": 22.2}, "PBEsol against r²SCAN": {"on_each_member's_sign": {"agree": 1, "disagree": 0, "too_close_to_tell": 1}, "on_each_pair's_order": {"agree": 1, "disagree": 0}, "mean_difference": -5.0, "mean_absolute_difference_as_percent_of_the_mean_size": 111.1, "mean_absolute_difference_in_changes_between_members_as_percent_of_their_mean_size": 0.0}}}]}